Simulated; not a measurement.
{"formula": "HgCdO2", "space_group": "R-3m", "property": "effective masses", "method": {"name": "r²SCAN without spin–orbit coupling or phonons, as the bare bands' conductivity masses, averaged over each edge's carriers at 300 K", "program": "The DFT code and BoltzTraP2 26.3.1"}, "notes": ["A carrier's mass is the harmonic mean over directions.", "The distance to the next band is the least at one k-point, among the states within 0.1 eV of the edge.", "Spin–orbit coupling on its heavy atoms can change the masses markedly.", "Coordinates of k are in the reciprocal axes of the conventional cell.", "The remaining notes are on the crystal's structure and ground state.", "The gap of an oxide of Zn, Cd, In or tetravalent Sn in r²SCAN is often half the real one."], "caution": "Some of these results are doubtful; see the notes after them.", "values": {"electron_mass_mₑ": 0.34, "electron_masses_by_direction_mₑ": {"in the ab plane": 0.43, "along c": 0.24}, "electron_density_of_states_mass_mₑ": 0.35, "effective_density_of_conduction_states_at_300_K_per_cm3": 5.1e+18, "conduction_bottom_at": "Γ", "distance_to_the_next_conduction_band_eV": 4.09, "hole_mass_mₑ": 1.3, "hole_masses_by_direction_mₑ": {"in the ab plane": 1.5, "along c": 0.95}, "hole_density_of_states_mass_mₑ": 6.2, "effective_density_of_valence_states_at_300_K_per_cm3": 3.9e+20, "valence_top_at": "zone-boundary point k = (0, 0.5, 1)", "distance_to_the_next_valence_band_eV": 0.0}, "structure": {"cell": {"a": 3.49, "c": 18.682}, "sites": [["Hg", "3a", 0, 0, 0], ["Cd", "3b", 0, 0, 0.5], ["O", "6c", 0, 0, 0.1057]], "relaxed_in": "r²SCAN", "starting_structure": "a calculated one from the Materials Project"}, "ground_state": {"method": "r²SCAN", "program": "dft", "energy_above_hull_meV_per_atom": 0, "magnetic_order": "none"}, "notes_on_the_results": {"notes": ["The valence band comes within 0.02 eV of its top at Γ too.", "The gap of these bands, 0.91 eV, is well under HSE06's with spin–orbit coupling, 1.96, so a light band's mass is probably too light."], "on_the_method": {"known_error": "These bands' gap is far from HSE06's, which our tests don't cover, and a light band's mass can then be off by a factor of two or more."}}, "run_times": {"this_property": ["r²SCAN single point with band energies, 5 runs (4 atoms, 432 k-points): from 7 s (bands at 98 k-points) to 11 s (bands at 320 k-points) on 4 vCPUs (AMD EPYC), summing to 41 s.", "BoltzTraP2, band interpolation and Boltzmann transport (4 atoms, 3 bands, 604 irreducible k-points): 12 s on 4 vCPUs (AMD EPYC).", "Together these used 3.5 vCPU-minutes."]}}